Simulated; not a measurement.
{"formula": "ZnZrN2", "space_group": "P3m1", "property": "Raman spectrum", "method": {"name": "harmonic modes at Γ, from force constants, Born charges and Raman tensors by perturbation theory in r²SCAN, with Placzek's formula for a powder's areas at 532 nm and 300 K, off resonance", "program": "The DFT code, with our own scripts for the modes, their symmetries and their areas", "known_error": "In our tests on 40 insulators, half of 110 measured Raman lines were met within 1.4%, and nine in ten within 7%; the line of largest area was the one that is measured strongest in 8 of 10 crystals (whose spectra we took from memory), and no efficiency was set against a measured one."}, "notes": ["Strongest means of largest area. Widths aren't calculated, and a narrow line may stand taller.", "Only a few kinds of bond are examined in naming a mode's motion, so it may also stretch others.", "The remaining notes are on the crystal's structure and ground state.", "The gap in r²SCAN is typically 20 to 30% too narrow, by our tests."], "structure": {"cell": {"a": 3.279, "c": 5.274}, "sites": [["Zn", "1a", 0, 0, 0], ["Zr", "1b", "1/3", "2/3", 0.4479], ["N", "1a", 0, 0, 0.6332], ["N", "1c", "2/3", "1/3", 0.1898]], "relaxed_in": "r²SCAN", "starting_structure": "a calculated one from the Materials Project"}, "values": {"lines_allowed_by_symmetry": 6, "strongest_line_cm-1": 478, "strongest_line_percent_of_area": 46, "strongest_line_efficiency_1e-9_per_cm_per_sr": 570, "total_efficiency_1e-9_per_cm_per_sr": 1300, "lines": [{"frequency_cm-1": 100, "symmetry": "E", "area_percent_of_strongest": 55, "kinetic_energy_and_motion": "Zn 59%, Zr 39%"}, {"frequency_cm-1": 271, "symmetry": "E", "area_percent_of_strongest": 26, "kinetic_energy_and_motion": "N 86%; stretches Zn–N"}, {"frequency_cm-1": 300, "symmetry": "A1", "area_percent_of_strongest": 2, "kinetic_energy_and_motion": "Zn 62%, Zr 37%"}, {"frequency_cm-1": 432, "symmetry": "A1", "area_percent_of_strongest": 9, "kinetic_energy_and_motion": "N 85%; stretches Zn–N"}, {"frequency_cm-1": 478, "symmetry": "E", "area_percent_of_strongest": 100, "kinetic_energy_and_motion": "N 97%"}, {"frequency_cm-1": 688, "symmetry": "A1", "area_percent_of_strongest": 26, "kinetic_energy_and_motion": "N 98%; stretches Zn–N"}], "optical_modes_by_where_symmetry_allows_them": {"Raman and infrared": "3A1 + 3E"}, "mean_electronic_permittivity": 7.95}, "ground_state": {"method": "r²SCAN", "program": "dft", "energy_above_hull_meV_per_atom": 0, "magnetic_order": "none"}, "notes_on_the_results": {"notes": ["For the three strongest lines, the sites with at least 15% of the kinetic energy are: N1 (70%) and N2 (27%) in the E line at 478 cm⁻¹; Zn (59%) and Zr (39%) in the E line at 100 cm⁻¹; N2 (64%) and N1 (21%) in the E line at 271 cm⁻¹. An element's sites are numbered in the structure's order.", "Polar modes are given at their transverse frequencies, with only the Raman area that is scattered within about 15 cm⁻¹ of those. Their longitudinal and oblique waves scatter at other frequencies, up to 735 cm⁻¹, and are left out of the lines, the total and the shares.", "A separate calculation of its harmonic spectrum, by frozen waves, found no imaginary mode at its own wavevectors."]}, "run_times": {"this_property": ["r²SCAN DFPT Γ-point phonons, permittivity and Born charges with their ground state (4 atoms, 240 k-points, further k-points of its own for the field's response): 20 s on 4 vCPUs (AMD EPYC).", "r²SCAN DFPT Raman tensors and χ⁽²⁾ with their ground state (4 atoms, 75 k-points, 847-point k-mesh for the density and further k-points of its own for the field's response): 33 s on 16 vCPUs (AMD EPYC).", "Together these used 10 vCPU-minutes."]}}